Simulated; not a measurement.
{"formula": "LiCa7Ge3H3", "space_group": "Pnma", "property": "point defect", "of": {"defect": "Co on Li's site"}, "method": {"name": "r²SCAN supercell at one k-point, searched from several starting structures in PBEsol, corrected for its size, and set against HSE06's band edges", "program": "VASP 6.6.1, with our DFT code for the band edges and the permittivity, and pydefect 0.10.1 for the correction", "known_error": "Twenty-nine levels of Ti to Cu, nearly all in tetrahedral semiconductors, were 0.2 eV from measured ones on average, but both in gaps of over 3.5 eV were 0.8 too high; formation energies were 0.5 eV off for Schottky and Frenkel pairs, nearly all in halides, and a like calculation of neutral oxygen vacancies was 0.8 eV off."}, "notes": ["Charges from +4 to −2 were calculated, in a supercell of 112 atoms whose images lie 13.1 Å apart. There, at one mean-value k-point, away from Γ, VASP relaxed 37 defect structures with PBEsol, and then, with r²SCAN, the best at each charge that the defect held. A relaxation stops, often at its first step in the second functional, once it is predicted to gain under 4 meV more in the first or 8 meV in the second, and that gain is counted. One that runs out of steps may have up to 50 meV left. The size correction (after Kumagai and Oba) uses a static permittivity of 21 to 31 by axis.", "H₂ is taken as no richer than at 1000 K and 1 bar, and all else is at 0 K."], "caution": "Some of these results are doubtful; see the notes after them.", "values": {"host_band_gap_eV": 1.24, "stable_charges": [1, 0, -1], "further_charges_may_be_stable": true, "transition_levels": [{"charges": "+1/0", "above_valence_band_eV": 0.26, "below_conduction_band_eV": 0.98}, {"charges": "0/-1", "above_valence_band_eV": 1.11, "below_conduction_band_eV": 0.13}], "formation_energy_with_fermi_level_at_valence_band_top_eV": {"+1": 0.73, "0": 0.99, "-1": 2.1, "-2": 3.48}, "formation_energy_with_fermi_level_in_mid_gap_eV": 0.99, "growth_for_these_energies": {"favours_the_defect": "most", "chemical_potentials_from_elements_at_0_K_eV": {"Co": 0.0, "Li": -0.3}, "in_equilibrium_with": ["elemental Co", "H₂ gas at 1000 K and 1 bar", "solid Ca₂Ge from the Materials Project", "solid CaH₂ from the Materials Project"]}, "unpaired_electrons": {"+1": null, "0": 2, "-1": 1}, "capture_of_a_carrier": {"charge_before": 1, "captures": "electron", "zero_phonon_line_eV": 0.98, "relaxation_energy_eV": 0.41, "mean_phonon_energy_meV": 80, "huang_rhys_factor": 5.1, "classical_barrier_to_nonradiative_capture_eV": 0.2, "emission_peak_if_radiative_eV": 0.57, "emission_width_at_300_K_eV": 0.44}}, "structure": {"cell": {"a": 9.822, "b": 13.714, "c": 8.727}, "sites": [["Li", "4c", 0.135, 0.25, 0.2443], ["Ca", "4c", 0.3838, 0.25, 0.8047], ["Ca", "8d", 0.0892, 0.1101, 0.945], ["Ca", "8d", 0.1135, 0.6105, 0.6698], ["Ca", "8d", 0.1847, 0.119, 0.5457], ["Ge", "4c", 0.3929, 0.25, 0.4235], ["Ge", "8d", 0.1317, 0.5251, 0.2875], ["H", "4c", 0.0234, 0.25, 0.4597], ["H", "4c", 0.1334, 0.25, 0.748], ["H", "4c", 0.2479, 0.25, 0.0408]], "relaxed_in": "r²SCAN", "starting_structure": "a calculated one from the Materials Project"}, "ground_state": {"method": "r²SCAN", "program": "our DFT code", "energy_above_hull_meV_per_atom": 0, "magnetic_order": "none"}, "notes_on_the_results": {"notes": ["Aligned by the mean electrostatic potential, HSE06's valence-band top lies 0.16 eV below r²SCAN's, and its conduction-band bottom 0.10 eV above r²SCAN's, whose gap is 0.99 eV with the supercell's settings. Unless it is said below, a deep level stays put while those edges move, so its depth changes by that edge's shift.", "At a charge of +1, with one unpaired electron and 82% of the atoms' spin on one Co, it has 2 H at 1.65 Å and 2 Ge at 2.73 to 2.87 Å, where Li had 2 H at 2.09 to 2.18 Å and 2 Ge at 2.79 to 2.98 Å. At a charge of 0, with two unpaired electrons and 95% of the atoms' spin on one Co, it has 2 H at 1.87 Å and 2 Ge at 2.79 to 2.97 Å, where Li had 2 H at 2.09 to 2.18 Å and 2 Ge at 2.79 to 2.98 Å. At a charge of −1, with one unpaired electron and 84% of the atoms' spin on one Co, it has 2 H at 1.87 to 1.91 Å and 2 Ge at 2.80 to 3.03 Å, where Li had 2 H at 2.09 to 2.18 Å and 2 Ge at 2.79 to 2.98 Å.", "At a charge of +1 the defect can capture an electron from the conduction-band bottom, which frees 0.98 eV. The atoms then move, by 1.9 amu^½ Å in mass-weighted distance, and give 0.41 eV to phonons, so the emission peaks at 0.57 eV. Of that relaxation, 0.08 eV is the correction for the cell's size, mostly for the ions' polarisation beyond it. The motion and its forces are only those within the cell. By the forces that set off that motion, the phonons' mean energy is 80 meV, and so the Huang–Rhys factor is 5.1. That makes the band 0.42 eV wide at half its height in the cold, and 0.44 eV at 300 K. The two states' parabolas cross 0.20 eV up, which is the classical barrier to capture without light. Any error in HSE06's gap passes into these energies. Stiff modes rule the phonons' mean energy, so the Huang–Rhys factor is a lower bound. This isn't the light of a transition within Co's own d or f shells, which wasn't calculated. In our tests in GaN, this method's emission peaks were 0.15 to 0.9 eV too low.", "Where Co has a partly filled d or f shell, its levels are less sure, since r²SCAN misplaces such a shell. The spin isn't settled, since with three unpaired electrons the charge of +1 lies only about 0.10 eV higher than with one. At a charge of +4 a state with four unpaired electrons lay lowest in PBEsol, but had some of its charge in a band. So the one that was kept, with no unpaired electrons, may be an excited state, and that charge more stable than it seems.", "With the Fermi level at the valence-band top, the formation energy is 2.04 eV at a charge of +4. By these runs that charge is never stable, and in a larger cell the defect may not keep it.", "At a charge of −2, where it isn't stable, the last carriers may be the band's own, which only so small a cell holds near the defect. Only the nearest neighbours are listed, so longer bonds may be left out.", "The remaining notes are on the crystal's structure and ground state.", "At its size, the gap in r²SCAN is typically 20 to 40% too narrow, by our tests, and can be under half the real one."]}, "run_times": {"this_property": ["Our DFT code, r²SCAN single point (56 atoms, 8 k-points): 48 s on 4 vCPUs (Intel Xeon).", "Our DFT code, HSE06 single point with band energies (56 atoms, 4 k-points, bands at 1 k-point): 3.8 min on 32 vCPUs (Intel Xeon).", "Our DFT code, r²SCAN single point with band energies (56 atoms, 24 k-points, bands at 4 k-points): 18 s on 16 vCPUs (AMD EPYC).", "Our DFT code, r²SCAN DFPT Γ-point phonons, permittivity and Born charges with their ground state (56 atoms, 24 k-points, further k-points of its own for the field's response): 9.5 min on 16 vCPUs (AMD EPYC).", "pydefect, finite-size charge corrections, 39 runs: 2 to 4 s each on 4 vCPUs, summing to 83 s.", "Its runs, timed or not, include those on the perfect crystal, and any on an element, but not those behind its hull of competing phases."]}}